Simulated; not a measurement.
{"formula": "Sr2MgSnS5", "space_group": "Cmc2_1", "property": "Mössbauer parameters", "of": {"nucleus": "119Sn"}, "method": {"name": "r²SCAN", "program": "dft", "known_error": "In our tests its isomer shifts missed 27 measured ones by 0.12 mm/s on average, and its splittings were typically a quarter off, and too large for tin(II)."}, "notes": ["The parameters are for atoms at rest. Velocities are for the γ ray of 23.87 keV. The splitting has the sign of eQVzz, for the excited level's tabulated quadrupole moment Q of −132 mb (Stone, IAEA, INDC(NDS)-0833, 2021).", "The isomer shift is against CaSnO₃ or SnO₂, from the density at the nucleus by a straight line that is fitted to the measured shifts of 27 sites. How well it ranks similar crystals hasn't been tested.", "Spin–orbit coupling is left out, which can move the gradients at and beside Sn. In our tests it moved some heavy elements' by next to nothing, and Bi's in Bi₂Se₃ by over half."], "values": {"sites": {"Sn": {"isomer_shift_mm_per_s": 1.35, "quadrupole_splitting_mm_per_s": 0.55, "Vzz_1e21_V_per_m2": -5.99, "asymmetry": 0.8, "Vzz_axis": "at 15° to its shortest bond (to S)"}}}, "structure": {"cell": {"a": 3.914, "b": 18.247, "c": 12.132}, "sites": [["Sr", "4a", 0, 0.1267, 0], ["Sr", "4a", 0, 0.133, 0.3655], ["Mg", "4a", 0, 0.2244, 0.6457], ["Sn", "4a", 0, 0.4398, 0.2332], ["S", "4a", 0, 0.0389, 0.6158], ["S", "4a", 0, 0.2922, 0.0144], ["S", "4a", 0, 0.3167, 0.3003], ["S", "4a", 0, 0.3561, 0.6786], ["S", "4a", 0, 0.4993, 0.9044]], "relaxed_in": "r²SCAN", "starting_structure": "a calculated one from the Alexandria database"}, "ground_state": {"method": "r²SCAN", "program": "dft", "energy_above_hull_meV_per_atom": 67, "magnetic_order": "none"}, "notes_on_the_results": {"notes": ["By Löwdin's projections, Sn's valence shell holds 1.16 s and 1.99 p electrons, of which the p orbital along the axis of Vzz holds 0.67 electrons, and the two across it 0.66 each on average. These counts move charge from anions to cations, so they compare only between sites with like neighbours, and to about 0.03 electron. In our tests an imbalance of under 0.2 electron followed the gradient poorly. In a few test crystals an s electron was worth about +3.6 mm/s of shift, and a p electron −0.4.", "The remaining notes are on the crystal's structure and ground state.", "At its size, the gap in r²SCAN is typically 20 to 40% too narrow, by our tests, and can be under half the real one."]}, "run_times": {"this_property": ["r²SCAN single point with electric field gradients (18 atoms, 80 k-points): 34 s on 4 vCPUs (AMD EPYC).", "r²SCAN single point (18 atoms, 80 k-points): 43 s on 4 vCPUs (AMD EPYC).", "Together these used 5.1 vCPU-minutes."]}}